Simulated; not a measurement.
{"formula": "Mg5In4Bi", "space_group": "P4/mmm", "property": "Bader charges", "method": {"name": "r²SCAN, with Bader's analysis of the density", "program": "our DFT code", "known_error": "In our tests on over 100 crystals, our DFT code's and VASP's mean charges of an element differed by 0.01 e in the median, and by about 0.3 e at most, in perchlorates, where our DFT code's match a calculation with all the electrons."}, "notes": ["A Bader charge is not an oxidation state: in a salt it's usually smaller, and in an alloy it also counts how the atoms share the space.", "Our own script averages the atoms' charges, and gives any maximum of the density on a bond between two like atoms of a non-metal or metalloid to those atoms.", "Electrons between the atoms, as in an electride, count as an atom's unless the density has a maximum there.", "The values leave out spin–orbit coupling."], "caution": "The crystal's structure or ground state is in some doubt; see the notes after the results.", "structure": {"cell": {"a": 3.806, "c": 16.402}, "sites": [["Mg", "1a", 0, 0, 0], ["Mg", "2g", 0, 0, 0.1954], ["Mg", "2g", 0, 0, 0.393], ["In", "2h", 0.5, 0.5, 0.0972], ["In", "2h", 0.5, 0.5, 0.2931], ["Bi", "1d", 0.5, 0.5, 0.5]], "relaxed_in": "r²SCAN", "starting_structure": "a calculated one from the Alexandria database"}, "values": {"mean_charges_e": {"Mg": 1.42, "In": -1.4, "Bi": -1.48}, "mean_basin_volumes_Å3": {"Mg": 8.5, "In": 38.1, "Bi": 42.7}}, "ground_state": {"method": "r²SCAN", "program": "our DFT code", "energy_above_hull_meV_per_atom": 90, "magnetic_order": "none"}, "notes_on_the_results": {"notes": ["The remaining notes are on the crystal's structure and ground state.", "Started from a learned potential's guess instead, DFT relaxes the crystal into another form, with space group P4/mmm and 23.58 Å³ per atom, which is 22 meV per atom lower, and which the energy above the hull doesn't count."]}, "run_times": {"this_property": ["Our DFT code, r²SCAN single point with Bader charges (10 atoms, 507 k-points): 21 s on 4 vCPUs (AMD EPYC)."]}}